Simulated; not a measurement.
{"formula": "CrMn", "space_group": "Pm-3m", "property": "magnetic ground state among collinear orders", "method": {"name": "r²SCAN", "program": "dft", "known_error": "On metals of V to Ni other than oxides and halides in our tests, it told rightly whether a magnet has a net moment or is an antiferromagnet in 82 of 96, made strong magnets' net moments 14% too large on average, and gave moments to 13 of 22 that have no magnetic order. Its competing phases and elements may have used any of our builds. Put on one zero, their energies agreed within 0.13 meV per atom in nine of ten, but about one magnetic run in fifty ended in another state."}, "notes": ["The moments are spins alone, and a site's is that within a sphere whose radius is about 0.4 of its atom's shortest bond.", "Moments that are too large can reverse the polarisation's sign, as they do in iron.", "r²SCAN puts the magnetic metals Cr, Fe and Co too low in energy beside many of their compounds, so one that has been made can seem unstable, most of all where that element is among its competing phases.", "In our tests r²SCAN made most magnetic metals' net moments too large, a few by over half. A weak moment can be several times too large, and even a large one may not be real.", "r²SCAN's large moments on Cr or Mn made several metals' volumes over 5% too large in our tests."], "caution": "Some of these results are doubtful; see the notes after them.", "values": {"magnetic_order": "ferrimagnetic", "kind_of_order_is_decided_in_this_method": true, "net_moment_μB_per_formula_unit": 0.71, "magnetisation_T": 0.3, "site_moments_μB": {"Cr": -2.89, "Mn": 3.72}, "spin_polarisation_at_fermi_level_percent": -2, "list_of_orders": [{"order": "the ground state's order (spins opposed in all of the Cr–Mn pairs at 2.64 Å, none of the Mn–Mn pairs at 3.05 Å and none of the Cr–Cr pairs at 4.31 Å)", "energy_meV_per_magnetic_atom": 0}, {"order": "spins opposed in 3/4 of the Cr–Mn pairs at 2.64 Å, 1/3 of the Mn–Mn pairs at 3.05 Å and half of the Cr–Cr pairs at 4.31 Å", "energy_meV_per_magnetic_atom": 170}, {"order": "spins opposed in half of the Cr–Mn pairs at 2.64 Å, 1/3 of the Mn–Mn pairs at 3.05 Å and none of the Cr–Cr pairs at 4.31 Å", "energy_meV_per_magnetic_atom": 258}]}, "structure": {"cell": {"a": 3.044}, "sites": [["Cr", "1a", 0, 0, 0], ["Mn", "1b", 0.5, 0.5, 0.5]], "relaxed_in": "r²SCAN", "starting_structure": "a calculated one from the Alexandria database"}, "ground_state": {"method": "r²SCAN", "program": "dft", "energy_above_hull_meV_per_atom": 23}, "notes_on_the_results": {"notes": ["By their coarse meshes of k-points, the list's energies can be several meV off.", "The polarisation is averaged over about 0.1 eV, and is negative since it favours the minority spin.", "The crystal's relaxation moved far from the starting structure.", "The crystal's relaxation began in space group P2_1/m with 4 atoms in the primitive cell, and ended within 0.03 Å of the higher symmetry of space group Pm-3m.", "Spins are opposed in all of the Cr–Mn pairs at 2.64 Å and in none of the Cr–Cr pairs at 3.04 Å.", "This is the lowest state found from 19 collinear starts. The list's distances and energies, per Cr or Mn atom, are from rougher runs with fewer k-points, on the structure relaxed from parallel spins. Some spins of a parallel start turned over by themselves, so there is no relaxed parallel state to compare with. The list leaves out further states, from +278 up."]}}